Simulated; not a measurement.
{"property": "core-level binding energies and their shifts (XPS)", "surface": "bare Ru(0001)", "species": "What this step leaves on the surface.", "step": "Dissociative adsorption, on bare Ru(0001): BCl₃ dissociates at its bond to Cl", "equation": "BCl₃ → BCl₂* + Cl*", "notation": "A star marks what is bound to the surface.", "molecules": ["BCl₃, boron trichloride"], "structure_from": "r²SCAN+rVV10 in our DFT code relaxed it, after a search with a learned potential. In that functional the step's energy is -2.92 eV, where a negative one is downhill. That doesn't show that the step occurs, and the product may have lower forms.", "series": ["Core levels after a step on several surfaces: BCl₃ dissociates at its bond to Cl, changing the surface", "Core levels after a step on bare Ru(0001): MCl₃ dissociates at its bond to Cl, changing the central atom M", "Core levels after a step on bare Ru(0001): BL₃ dissociates at its bond to L, changing the ligand L"], "slab": "The slab was cut from the bulk crystal, with 4 atomic layers. The lowest 2 are held at the bulk's places. Here its cell has 64 Ru, B and 3 Cl in all, on 1.01 nm², which makes 0.99 of the added species per nm².", "definition": "A binding energy is the energy that takes one electron out of that atom's core shell, with the other electrons relaxed and the nuclei held, as in the main line of an X-ray photoelectron spectrum (XPS). It counts from the Fermi level. For a shift from a gas, the clean face's work function is added. A shift is this line less the other, so that a positive one is a higher binding energy. Its initial-state part is the change in the depth of the shell's Kohn–Sham level without a hole, and its final-state part is the rest, which is negative where the hole is better screened. Satellites, multiplets and vibrations are left out.", "method": "Plane-wave PAW DFT in VASP 6.6.1, in r²SCAN, RPBE and PBEsol, all on that one structure, with a cutoff of 450 eV, real-space projectors, Gaussian smearing of 0.15 eV, a shifted 3×3 mesh, and the Coulomb kernel cut off across the vacuum. The PAW files are Ru, B and Cl_GW. Each energy is the difference of two self-consistent total energies, with and without the hole (ΔSCF). The hole is spherical and has no spin, and the rest of the core is frozen. The runs have no spin. The electron goes to the Fermi level. Our own classical correction, for a charge and its mirror image with the calculated dipole, takes out the repulsion of the hole's periodic images. Charges are Bader's, from critic2, and count the hole's own. They're only a rough guide to a shift, since a hole makes its atom's basin swell, and the border between two atoms of one element moves easily. So a species' gain of Bader electrons overstates what the hole draws from the slab, most of all where its atom is bonded to the surface. A bond here is a distance within about 0.4 Å of the sum of two covalent radii.", "scale": "The calculation gives only differences, so each functional is made to match one measured line of each element, which no shift depends on: B 1s at 199.98 eV in BCl3 gas (as given by Beach, 1985); Cl 2p3/2 at 207.39 eV in HCl gas (as given by Beach, 1985); Ru 3d5/2 at 280 eV from the Fermi level in ruthenium (as given by the X-Ray Data Booklet).", "known_errors": "Our lab check was on faces of metals, clean and with atoms or small molecules. r²SCAN missed 19 measured shifts of the substrate's own top atoms by 0.07 eV on average, or 20% of their mean size (RPBE by 0.06 eV and PBEsol by 0.06 eV), and by 0.1 at most, and had the right sign in 15 of the 15 of 0.2 eV or more. It missed 34 binding energies by 0.20 eV on average, or 0.05% (RPBE by 0.26 eV and PBEsol by 0.27 eV), and by 0.7 at most. In a change of those from one species or surface to another it missed by 0.29 eV, or 23% of the changes' mean size. That met our own marks. It had no case like this one, with such a species on this sort of substrate, so these values' errors may be larger. On the molecules by which we chose the PAW files, r²SCAN's shifts differed on average from those of all-electron PySCF, whose whole core relaxes, by 0.10 eV for B (3%; 5 molecules; 0.12 eV in the final-state part alone), 0.09 eV for Cl (3%; 7 molecules; 0.03 eV in the final-state part alone) and 0.34 eV for Ru (5%; 3 molecules; 0.07 eV in the final-state part alone). In tests on Al, Cu or Ru, a line moved by 0.02 eV on average and 0.07 at most with the holes twice as far apart, at the same coverage (6 holes, in PBEsol); by 0.01 eV on average and 0.02 at most with a finer k-mesh (6 holes, in PBEsol); by 0.04 eV on average and 0.14 at most with a cutoff of 600 eV and exact projectors (6 holes, in r²SCAN). At the top of a tall species the holes' distance moved one by 0.11 eV. No thicker slab of a metal was tested. No shift of a surface species from a free molecule was checked against measurements, and such a one also has the error of the face's vacuum level. The lines are for this coverage, and include the field of the species in the other cells. In three PBEsol tests outside metals, a quarter of the coverage moved a line by 0.14 to 0.37 eV, or 14 to 27% of the species' change to the vacuum level. A line also depends on its structure: bonds 0.02 Å shorter moved one molecule's Hf 4f by 0.22 eV.", "substrate": {"about": "Its own lines are of a hole in a supercell of 96 atoms of the bulk crystal, at the slab's calculated lattice. The scales' crystals have lattices of their own, so even a pure metal's line can differ a little from the one that sets its scale.", "binding_energy_eV": {"Ru 3d5/2": {"r²SCAN": 279.99, "RPBE": 280.0, "PBEsol": 279.99}}, "clean_face's_work_function_eV": {"r²SCAN": 5.05, "RPBE": 4.87, "PBEsol": 5.17}, "work_function_with_the_species_in_r²SCAN_eV": 4.82}, "lines": [{"line": "B 1s", "atom": "B1", "which_is": "B in BCl2, bonded to 2 Cl, and to 3 Ru of the surface", "atoms_like_it_with_itself": 1, "bond_lengths_ang": {"Cl": [1.89, 1.89], "surface Ru": [2.1, 2.19, 2.19]}, "height_over_the_clean_face's_outermost_heavy_atom_ang": 1.5, "binding_energy_eV": {"r²SCAN": 190.09, "RPBE": 190.41, "PBEsol": 190.39}, "shifts": [{"from": "free BCl3's B bonded to 3 Cl", "eV": {"r²SCAN": -4.85, "RPBE": -4.7, "PBEsol": -4.41}, "initial-state_part_in_r²SCAN_eV": -1.27, "final-state_part_in_r²SCAN_eV": -3.58}], "in_r²SCAN": {"bader_charge_without_and_with_the_hole_e": [0.91, -0.14], "species'_gain_of_bader_electrons_with_the_hole": 1.32, "correction_for_the_hole's_images_already_included_eV": 0.0}}, {"line": "Cl 2p3/2", "atom": "Cl2", "which_is": "Cl, bonded to 3 Ru of the surface", "atoms_like_it_with_itself": 1, "bond_lengths_ang": {"surface Ru": [2.43, 2.47, 2.47]}, "height_over_the_clean_face's_outermost_heavy_atom_ang": 1.9, "binding_energy_eV": {"r²SCAN": 198.99, "RPBE": 199.06, "PBEsol": 199.11}, "shifts": [{"from": "free BCl3's Cl bonded to B", "eV": {"r²SCAN": -2.84, "RPBE": -2.86, "PBEsol": -2.58}, "initial-state_part_in_r²SCAN_eV": 0.77, "final-state_part_in_r²SCAN_eV": -3.61}], "in_r²SCAN": {"bader_charge_without_and_with_the_hole_e": [-0.45, -0.02], "species'_gain_of_bader_electrons_with_the_hole": 0.64, "correction_for_the_hole's_images_already_included_eV": -0.01}}, {"line": "Cl 2p3/2", "atom": "Cl3", "which_is": "Cl in BCl2, bonded to B, and to Ru of the surface", "atoms_like_it_with_itself": 2, "bond_lengths_ang": {"B": [1.89], "surface Ru": [2.49]}, "height_over_the_clean_face's_outermost_heavy_atom_ang": 2.5, "binding_energy_eV": {"r²SCAN": 199.14, "RPBE": 199.15, "PBEsol": 199.16}, "shifts": [{"from": "free BCl3's Cl bonded to B", "eV": {"r²SCAN": -2.69, "RPBE": -2.76, "PBEsol": -2.54}, "initial-state_part_in_r²SCAN_eV": 0.58, "final-state_part_in_r²SCAN_eV": -3.27}], "in_r²SCAN": {"bader_charge_without_and_with_the_hole_e": [-0.61, -0.06], "species'_gain_of_bader_electrons_with_the_hole": 0.68, "correction_for_the_hole's_images_already_included_eV": -0.02}}, {"line": "Ru 3d5/2", "atom": "Ru4", "which_is": "surface Ru bonded to 9 Ru, and to B and Cl of the species", "atoms_like_it_with_itself": 3, "bond_lengths_ang": {"Ru": "2.59 to 2.84", "species B": [2.19], "species Cl": [2.49]}, "height_over_the_clean_face's_outermost_heavy_atom_ang": 0.1, "binding_energy_eV": {"r²SCAN": 279.77, "RPBE": 279.78, "PBEsol": 279.79}, "shifts": [{"from": "the substrate's own line", "eV": {"r²SCAN": -0.22, "RPBE": -0.21, "PBEsol": -0.2}, "initial-state_part_in_r²SCAN_eV": -0.22, "final-state_part_in_r²SCAN_eV": 0.0}], "in_r²SCAN": {"bader_charge_without_and_with_the_hole_e": [0.06, -0.23], "correction_for_the_hole's_images_already_included_eV": 0.0}}, {"line": "Ru 3d5/2", "atom": "Ru5", "which_is": "surface Ru bonded to 9 Ru, and to Cl of the species", "atoms_like_it_with_itself": 2, "bond_lengths_ang": {"Ru": "2.58 to 2.73", "species Cl": [2.47]}, "height_over_the_clean_face's_outermost_heavy_atom_ang": 0.0, "binding_energy_eV": {"r²SCAN": 279.75, "RPBE": 279.76, "PBEsol": 279.78}, "shifts": [{"from": "the substrate's own line", "eV": {"r²SCAN": -0.25, "RPBE": -0.24, "PBEsol": -0.21}, "initial-state_part_in_r²SCAN_eV": -0.2, "final-state_part_in_r²SCAN_eV": -0.05}], "in_r²SCAN": {"bader_charge_without_and_with_the_hole_e": [0.07, -0.21], "correction_for_the_hole's_images_already_included_eV": 0.0}}], "agreement_of_the_functionals": {"shifts_whose_sign_they_agree_on": 5, "shifts_whose_sign_they_disagree_on": 0, "their_mean_span": "0.20 eV, or 9% of the shifts' mean size"}, "clean_face's_top_atoms'_binding_energies_in_r²SCAN_eV": ["Ru bonded to 9 Ru, 0.0 Å deep: 279.65", "Ru bonded to 12 Ru, 2.0 Å deep: 280.16"], "structure": {"about": "In Å, with z along the outward normal. The atoms with lines are numbered, and the rest of the species and the slab's nearest atoms follow.", "cell_ang": [[10.788, 0.0, 0.0], [-5.394, 9.343, 0.0], [0.0, 0.0, 19.0]], "atoms": ["B1 0.00 0.00 0.00", "Cl2 2.75 -1.59 0.46", "Cl3 -1.13 -1.12 1.02", "Ru4 -0.03 1.66 -1.43", "Ru5 4.03 -0.76 -1.49", "Cl 0.41 1.54 1.02", "Ru 1.37 -0.79 -1.37", "Ru -1.45 -0.80 -1.43", "Ru 2.67 -3.10 -1.49", "Ru 5.38 0.02 -3.54", "Ru -1.38 2.35 -3.54", "Ru 4.02 -2.32 -3.56", "Ru 2.66 0.02 -3.54", "Ru 1.32 2.34 -3.54", "Ru -1.39 3.92 -1.51", "Ru 1.34 3.93 -1.51", "Ru -0.03 0.02 -3.54", "Ru 6.70 -0.76 -1.51", "Ru 5.38 1.58 -1.50", "Ru 5.40 -3.12 -1.50", "Ru 2.71 1.62 -1.50", "Ru -2.77 1.60 -1.50", "Ru -0.05 -3.16 -1.50"]}, "run_times": ["the ground state of a slab in VASP, in PBEsol and then RPBE and then r²SCAN (68 atoms): 1,294 s on 16 vCPUs (AMD EPYC).", "a core hole of a slab in VASP, in PBEsol and then RPBE and then r²SCAN, 5 runs (68 atoms): 1,297 to 1,941 s each on 16 vCPUs (AMD EPYC, Intel Xeon)."]}